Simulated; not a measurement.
{"formula": "Sc3AlO6", "space_group": "R-3", "property": "core-level shift in X-ray photoemission", "of": {"line": "Al 2p", "reference": "aluminium, in space group 225"}, "method": {"name": "r²SCAN without spin–orbit coupling, with a core electron taken out of one atom in a supercell of 40 atoms, and the valence electrons relaxed (ΔSCF). Our own script subtracts the reference crystal's result", "program": "VASP 6.6.1, with our DFT code and pydefect 0.10.1 for a charged supercell's images", "known_error": "In our tests on 16 lines of oxides with a gap, 11 shifts were 0.4 to 1.5 eV above the measured ones, by 1.1 on average, and the others, which were Ti's and those of the narrow-gap Bi₂O₂Se, were up to 0.8 below them."}, "notes": ["The hole leaves the supercell charged. The screening part includes a correction of +0.68 eV for its periodic images, with the electrons' permittivity of 4.0 that our DFT code gives in r²SCAN.", "Where Al is bonded to oxygen or fluorine, as here, its line is less sure than usual. In our tests on oxides, a second code's shifts differed from VASP's by 0.3 to 0.5 eV.", "Counted from the valence band's top, as the known error's measurements of such crystals are too, a shift tells as much of that top as of the atom's charge. Counted from the Fermi level, as most spectra are, the line would lie higher by up to that top's real distance from the conduction band. The top is r²SCAN's, whose error differs between kinds of state, so a small shift between two crystals with unlike tops may be the functional's.", "The sites of Al are numbered as the structure lists them, and a value without a site is the mean over its atoms.", "A positive shift is a higher binding energy than the reference's. The initial-state part is from the level's depth in the ground state, and the screening part is positive where the hole is screened less well than in the reference. Satellites, vibrations and surfaces are left out.", "The level's depth is from the crystal's own cell, and the screening part from two runs of the supercell with the same settings, with the hole and without. There the hole's atom is a species of its own, and the others may have softer PAW files.", "The reference was calculated at its measured structure.", "The remaining notes are on the crystal's structure and ground state.", "The gap in r²SCAN is typically 20 to 30% too narrow, by our tests."], "structure": {"cell": {"a": 8.681, "c": 10.098}, "sites": [["Sc", "18f", 0.0423, 0.2679, 0.205], ["Al", "3a", 0, 0, 0], ["Al", "3b", 0, 0, 0.5], ["O", "18f", 0.0269, 0.1846, 0.8843], ["O", "18f", 0.0263, 0.202, 0.4011]], "relaxed_in": "r²SCAN", "starting_structure": "a calculated one from the Alexandria database"}, "values": {"binding_energy_from_the_valence_band_top_eV": 71.4, "binding_energy_shift_eV": -1.3, "initial_state_part_eV": -3.43, "screening_part_eV": 2.13, "binding_energy_from_the_valence_band_top_by_site_eV": {"Al1": 71.26, "Al2": 71.54}, "binding_energy_shift_by_site_eV": {"Al1": -1.44, "Al2": -1.16}, "initial_state_part_by_site_eV": {"Al1": -3.57, "Al2": -3.3}, "screening_part_by_site_eV": {"Al1": 2.13, "Al2": 2.13}, "counted_from": "the valence band's top", "reference_counted_from": "the Fermi level"}, "ground_state": {"method": "r²SCAN", "program": "our DFT code", "energy_above_hull_meV_per_atom": 0, "magnetic_order": "none"}, "run_times": {"this_property": ["Our DFT code, r²SCAN DFPT permittivity and Born charges with their ground state (20 atoms, 54 k-points, 54-point k-mesh for the density and further k-points of its own for the field's response): 7 s on 16 vCPUs (AMD EPYC).", "pydefect, image-charge correction: 1 s on 4 vCPUs (Intel Xeon).", "Its runs, timed or not, include those on its reference."]}}